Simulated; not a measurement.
{"formula": "BiTeI", "space_group": "P3m1", "property": "permittivity and refractive index", "units": {}, "notes": ["The starting structure is a calculated one from the Materials Project, with 3 atoms in the primitive cell.", "It is sometimes given in P3, a subgroup of this structure's P3m1.", "A method without structure_from relaxed the crystal itself. Its time sums all of its runs on this crystal, with any search of magnetic orders. A method with structure_from starts from that ground state, whose runs its time leaves out, and so does one with relaxed_again_from, which then relaxes the crystal by its own method. Runs on elements and free atoms, which many crystals share, are mostly left out too. Machines differ, so like runs' times can differ severalfold. K-points are counted before symmetry."], "caution": "Some of these results are doubtful; see the notes after them.", "calculated": {"the local density approximation": [{"method": "LDA", "program": "our DFT code", "structure_from": "LDA", "calculation": "the dielectric response", "qualified_as": {"refractive index": "of the electrons alone, at long wavelengths", "birefringence": "of the electrons alone, at long wavelengths; in size"}, "caution": "Some of these results are doubtful; see the notes after them.", "values": {"static permittivity": 29.2, "electronic permittivity": 14.4, "refractive index": 3.79, "birefringence": 0.639}, "details": {"static permittivity": "a mean over directions, with 37.1 along a and 13.5 along c of the calculated P3m1 cell", "electronic permittivity": "a mean over directions, with 15.9 along a and 11.2 along c of the calculated P3m1 cell", "refractive index": "a mean over directions, with 3.99 along a and 3.35 along c of the calculated P3m1 cell"}, "vCPU_hours": 0.21, "longest_run": "Our DFT code, LDA DFPT Γ-point phonons, permittivity and Born charges with their ground state (3 atoms, 243 k-points, 400-point k-mesh for the field's response in a reduced basis): 3.1 min on 4 vCPUs (Intel Xeon)", "notes_on_the_results": {"notes": ["In LDA, whose gaps are usually too narrow, the least direct gap is only 1.02 eV, and spin–orbit coupling is left out, so the index and the figures that follow from it may be far off."]}}], "GGAs": [{"method": "BLYP", "program": "our DFT code", "structure_from": "BLYP", "calculation": "the dielectric response", "qualified_as": {"refractive index": "of the electrons alone, at long wavelengths", "birefringence": "of the electrons alone, at long wavelengths; in size"}, "caution": "Some of these results are doubtful; see the notes after them.", "values": {"static permittivity": 18.1, "electronic permittivity": 5.71, "refractive index": 2.39, "birefringence": 1.31}, "details": {"static permittivity": "a mean over directions, with 26.2 along a and 2.11 along c of the calculated P3m1 cell", "electronic permittivity": "a mean over directions, with 7.54 along a and 2.06 along c of the calculated P3m1 cell", "refractive index": "a mean over directions, with 2.75 along a and 1.44 along c of the calculated P3m1 cell"}, "vCPU_hours": 0.23, "longest_run": "Our DFT code, BLYP DFPT Γ-point phonons, permittivity and Born charges with their ground state (3 atoms, 72 k-points, 400-point k-mesh for the field's response in a reduced basis): 3.4 min on 4 vCPUs (Intel Xeon)"}, {"method": "PBE", "program": "our DFT code", "structure_from": "PBE", "calculation": "the dielectric response", "qualified_as": {"refractive index": "of the electrons alone, at long wavelengths", "birefringence": "of the electrons alone, at long wavelengths; in size"}, "caution": "Some of these results are doubtful; see the notes after them.", "values": {"static permittivity": 22.7, "electronic permittivity": 9.37, "refractive index": 3.06, "birefringence": 1.09}, "details": {"static permittivity": "a mean over directions, with 31.2 along a and 5.76 along c of the calculated P3m1 cell", "electronic permittivity": "a mean over directions, with 11.4 along a and 5.26 along c of the calculated P3m1 cell", "refractive index": "a mean over directions, with 3.38 along a and 2.29 along c of the calculated P3m1 cell"}, "vCPU_hours": 0.11, "longest_run": "Our DFT code, PBE DFPT Γ-point phonons, permittivity and Born charges with their ground state (3 atoms, 196 k-points, 256-point k-mesh for the field's response in a reduced basis): 1.7 min on 4 vCPUs (Intel Xeon)", "notes_on_the_results": {"notes": ["In PBE, whose gaps are usually too narrow, the least direct gap is only 1.48 eV, and spin–orbit coupling is left out, so the index and the figures that follow from it may be far off."]}}, {"method": "PBEsol", "program": "our DFT code", "structure_from": "PBEsol", "calculation": "the dielectric response", "qualified_as": {"refractive index": "of the electrons alone, at long wavelengths", "birefringence": "of the electrons alone, at long wavelengths; in size"}, "caution": "Some of these results are doubtful; see the notes after them.", "values": {"static permittivity": 26.6, "electronic permittivity": 12.6, "refractive index": 3.55, "birefringence": 0.747}, "details": {"static permittivity": "a mean over directions, with 34.5 along a and 10.7 along c of the calculated P3m1 cell", "electronic permittivity": "a mean over directions, with 14.3 along a and 9.22 along c of the calculated P3m1 cell", "refractive index": "a mean over directions, with 3.78 along a and 3.04 along c of the calculated P3m1 cell"}, "vCPU_hours": 0.23, "longest_run": "Our DFT code, PBEsol DFPT Γ-point phonons, permittivity and Born charges with their ground state (3 atoms, 240 k-points, 288-point k-mesh for the field's response in a reduced basis): 3.5 min on 4 vCPUs (Intel Xeon)", "notes_on_the_results": {"notes": ["In PBEsol, whose gaps are usually too narrow, the least direct gap is only 1.15 eV, and spin–orbit coupling is left out, so the index and the figures that follow from it may be far off."]}}, {"method": "PBEsol", "program": "our DFT code", "structure_from": "r²SCAN+rVV10", "calculation": "the electrons' response", "qualified_as": {"electronic permittivity": "on the structure from r²SCAN+rVV10", "refractive index": "on the structure from r²SCAN+rVV10, of the electrons alone, at long wavelengths", "birefringence": "on the structure from r²SCAN+rVV10, of the electrons alone, at long wavelengths; in size"}, "values": {"electronic permittivity": 11.9, "refractive index": 3.45, "birefringence": 0.812}, "details": {"electronic permittivity": "a mean over directions, with 13.7 along a and 8.32 along c of the calculated P3m1 cell", "refractive index": "a mean over directions, with 3.7 along a and 2.89 along c of the calculated P3m1 cell"}, "vCPU_hours": 0.27, "longest_run": "Our DFT code, PBEsol DFPT permittivity and Born charges with their ground state (3 atoms, 144 k-points, 144-point k-mesh for the field's response in a reduced basis): 3.9 min on 4 vCPUs (Intel Xeon)"}, {"method": "revPBE", "program": "our DFT code", "structure_from": "revPBE", "calculation": "the dielectric response", "qualified_as": {"refractive index": "of the electrons alone, at long wavelengths", "birefringence": "of the electrons alone, at long wavelengths; in size"}, "caution": "Some of these results are doubtful; see the notes after them.", "values": {"static permittivity": 18.2, "electronic permittivity": 6.63, "refractive index": 2.58, "birefringence": 1.33}, "details": {"static permittivity": "a mean over directions, with 26 along a and 2.7 along c of the calculated P3m1 cell", "electronic permittivity": "a mean over directions, with 8.65 along a and 2.6 along c of the calculated P3m1 cell", "refractive index": "a mean over directions, with 2.94 along a and 1.61 along c of the calculated P3m1 cell"}, "vCPU_hours": 0.11, "longest_run": "Our DFT code, revPBE DFPT Γ-point phonons, permittivity and Born charges with their ground state (3 atoms, 108 k-points, 256-point k-mesh for the field's response in a reduced basis): 99 s on 4 vCPUs (Intel Xeon)"}, {"method": "RPBE", "program": "our DFT code", "structure_from": "RPBE", "calculation": "the dielectric response", "qualified_as": {"refractive index": "of the electrons alone, at long wavelengths", "birefringence": "of the electrons alone, at long wavelengths; in size"}, "caution": "Some of these results are doubtful; see the notes after them.", "values": {"static permittivity": 20.4, "electronic permittivity": 7.17, "refractive index": 2.68, "birefringence": 1.3}, "details": {"static permittivity": "a mean over directions, with 29 along a and 3.17 along c of the calculated P3m1 cell", "electronic permittivity": "a mean over directions, with 9.25 along a and 3.02 along c of the calculated P3m1 cell", "refractive index": "a mean over directions, with 3.04 along a and 1.74 along c of the calculated P3m1 cell"}, "vCPU_hours": 0.23, "longest_run": "Our DFT code, RPBE DFPT Γ-point phonons, permittivity and Born charges with their ground state (3 atoms, 108 k-points, 864-point k-mesh for the field's response in a reduced basis): 3.5 min on 4 vCPUs (Intel Xeon)"}], "GGAs with dispersion forces": [{"method": "PBE+D3", "program": "our DFT code", "structure_from": "PBE+D3", "calculation": "the dielectric response", "qualified_as": {"refractive index": "of the electrons alone, at long wavelengths", "birefringence": "of the electrons alone, at long wavelengths; in size"}, "caution": "Some of these results are doubtful; see the notes after them.", "values": {"static permittivity": 27.3, "electronic permittivity": 12.9, "refractive index": 3.59, "birefringence": 0.662}, "details": {"static permittivity": "a mean over directions, with 35 along a and 11.8 along c of the calculated P3m1 cell", "electronic permittivity": "a mean over directions, with 14.4 along a and 9.82 along c of the calculated P3m1 cell", "refractive index": "a mean over directions, with 3.8 along a and 3.13 along c of the calculated P3m1 cell"}, "vCPU_hours": 0.21, "longest_run": "Our DFT code, PBE+D3 DFPT Γ-point phonons, permittivity and Born charges with their ground state (3 atoms, 240 k-points, 288-point k-mesh for the field's response in a reduced basis): 3.1 min on 4 vCPUs (Intel Xeon)", "notes_on_the_results": {"notes": ["In PBE+D3, whose gaps are usually too narrow, the least direct gap is only 1.15 eV, and spin–orbit coupling is left out, so the index and the figures that follow from it may be far off."]}}, {"method": "revPBE+D3", "program": "our DFT code", "structure_from": "revPBE+D3", "calculation": "the dielectric response", "qualified_as": {"refractive index": "of the electrons alone, at long wavelengths", "birefringence": "of the electrons alone, at long wavelengths; in size"}, "caution": "Some of these results are doubtful; see the notes after them.", "values": {"static permittivity": 27.6, "electronic permittivity": 13.5, "refractive index": 3.67, "birefringence": 0.577}, "details": {"static permittivity": "a mean over directions, with 34.9 along a and 13.1 along c of the calculated P3m1 cell", "electronic permittivity": "a mean over directions, with 14.8 along a and 10.7 along c of the calculated P3m1 cell", "refractive index": "a mean over directions, with 3.85 along a and 3.28 along c of the calculated P3m1 cell"}, "vCPU_hours": 0.2, "longest_run": "Our DFT code, revPBE+D3 DFPT Γ-point phonons, permittivity and Born charges with their ground state (3 atoms, 243 k-points, 400-point k-mesh for the field's response in a reduced basis): 3.0 min on 4 vCPUs (Intel Xeon)", "notes_on_the_results": {"notes": ["In revPBE+D3, whose gaps are usually too narrow, the least direct gap is only 1.15 eV, and spin–orbit coupling is left out, so the index and the figures that follow from it may be far off."]}}], "meta-GGAs": [{"method": "r²SCAN", "program": "our DFT code", "structure_from": "r²SCAN+rVV10", "calculation": "the dielectric response", "qualified_as": {"refractive index": "of the electrons alone, at long wavelengths", "birefringence": "of the electrons alone, at long wavelengths; in size"}, "values": {"electronic permittivity": 10.5, "refractive index": 3.24, "birefringence": 0.767}, "details": {"electronic permittivity": "a mean over directions, with 12 along a and 7.31 along c of the calculated P3m1 cell", "refractive index": "a mean over directions, with 3.47 along a and 2.7 along c of the calculated P3m1 cell"}, "vCPU_hours": 0.51, "longest_run": "Our DFT code, r²SCAN+rVV10 finite-difference Γ-point phonons with their ground state (3 atoms, 144 k-points): 4.7 min on 4 vCPUs (Intel Xeon)", "time_is_shared_with": ["r²SCAN+rVV10"]}, {"method": "r²SCAN", "program": "our DFT code", "structure_from": "r²SCAN", "calculation": "the dielectric response", "qualified_as": {"refractive index": "of the electrons alone, at long wavelengths", "birefringence": "of the electrons alone, at long wavelengths; in size"}, "values": {"static permittivity": 24.9, "electronic permittivity": 9.43, "refractive index": 3.07, "birefringence": 0.904}, "details": {"static permittivity": "a mean over directions, with 34 along a and 6.76 along c of the calculated P3m1 cell", "electronic permittivity": "a mean over directions, with 11.2 along a and 5.95 along c of the calculated P3m1 cell", "refractive index": "a mean over directions, with 3.34 along a and 2.44 along c of the calculated P3m1 cell"}, "vCPU_hours": 0.35, "longest_run": "Our DFT code, r²SCAN DFPT Γ-point phonons, permittivity and Born charges with their ground state (3 atoms, 144 k-points, 144-point k-mesh for the field's response in a reduced basis): 5.3 min on 4 vCPUs (Intel Xeon)"}, {"method": "r²SCAN", "program": "our DFT code", "structure_from": "r²SCAN+D4", "calculation": "the dielectric response", "qualified_as": {"refractive index": "of the electrons alone, at long wavelengths", "birefringence": "of the electrons alone, at long wavelengths; in size"}, "values": {"electronic permittivity": 10.1, "refractive index": 3.19, "birefringence": 0.809}, "details": {"electronic permittivity": "a mean over directions, with 11.8 along a and 6.88 along c of the calculated P3m1 cell", "refractive index": "a mean over directions, with 3.43 along a and 2.62 along c of the calculated P3m1 cell"}, "vCPU_hours": 0.33, "longest_run": "Our DFT code, r²SCAN DFPT permittivity and Born charges with their ground state (3 atoms, 144 k-points, 144-point k-mesh for the field's response in a reduced basis): 3.4 min on 4 vCPUs (Intel Xeon)", "time_is_shared_with": ["r²SCAN+D4"]}, {"method": "r²SCAN with spin–orbit coupling", "program": "our DFT code", "structure_from": "r²SCAN+rVV10", "calculation": "an absorption spectrum with spin–orbit coupling", "qualified_as": {"electronic permittivity": "by independent particles and with the shift to HSE06's gap; a mean over directions", "refractive index": "by independent particles and with the shift to HSE06's gap, at long wavelengths; a mean over directions", "birefringence": "by independent particles and with the shift to HSE06's gap, at long wavelengths; in size"}, "values": {"electronic permittivity": 14.8, "refractive index": 3.84, "birefringence": 0.673}, "vCPU_hours": 7.6, "longest_run": "Our DFT code, r²SCAN+SOC single point with independent-particle optics (3 atoms, 375 k-points, 24,000-point k-mesh for the optics, 42 empty bands): 24 min on 16 vCPUs (AMD EPYC)"}, {"method": "r²SCAN+D3", "program": "our DFT code", "structure_from": "r²SCAN+D3", "calculation": "the dielectric response", "qualified_as": {"refractive index": "of the electrons alone, at long wavelengths", "birefringence": "of the electrons alone, at long wavelengths; in size"}, "caution": "Some of these results are doubtful; see the notes after them.", "values": {"static permittivity": 25.8, "electronic permittivity": 10.4, "refractive index": 3.22, "birefringence": 0.781}, "details": {"static permittivity": "a mean over directions, with 34.5 along a and 8.39 along c of the calculated P3m1 cell", "electronic permittivity": "a mean over directions, with 12 along a and 7.17 along c of the calculated P3m1 cell", "refractive index": "a mean over directions, with 3.46 along a and 2.68 along c of the calculated P3m1 cell"}, "vCPU_hours": 0.26, "longest_run": "Our DFT code, r²SCAN+D3 DFPT Γ-point phonons, permittivity and Born charges with their ground state (3 atoms, 144 k-points, 144-point k-mesh for the field's response in a reduced basis): 4.0 min on 4 vCPUs (Intel Xeon)"}, {"method": "r²SCAN+D4", "program": "our DFT code", "structure_from": "r²SCAN+D4", "calculation": "the dielectric response", "values": {"static permittivity": 25.7}, "details": {"static permittivity": "a mean over directions, with 34.6 along a and 8 along c of the calculated P3m1 cell"}, "vCPU_hours": 0.33, "longest_run": "Our DFT code, r²SCAN DFPT permittivity and Born charges with their ground state (3 atoms, 144 k-points, 144-point k-mesh for the field's response in a reduced basis): 3.4 min on 4 vCPUs (Intel Xeon)", "time_is_shared_with": ["r²SCAN"]}, {"method": "r²SCAN+rVV10", "program": "our DFT code", "structure_from": "r²SCAN+rVV10", "calculation": "the dielectric response", "values": {"static permittivity": 25.7}, "details": {"static permittivity": "a mean over directions, with 34.2 along a and 8.59 along c of the calculated P3m1 cell"}, "vCPU_hours": 0.51, "longest_run": "Our DFT code, r²SCAN+rVV10 finite-difference Γ-point phonons with their ground state (3 atoms, 144 k-points): 4.7 min on 4 vCPUs (Intel Xeon)", "time_is_shared_with": ["r²SCAN"]}, {"method": "r²SCAN+rVV10", "program": "VASP 6.6.1", "structure_from": "r²SCAN+rVV10", "calculation": "the dielectric response", "qualified_as": {"refractive index": "of the electrons alone, at long wavelengths", "birefringence": "of the electrons alone, at long wavelengths; in size"}, "notes": ["VASP calculated the response to a field from finite fields, and the vibrations at Γ from displacements in r²SCAN+rVV10, for the crystal as our DFT code relaxed it."], "values": {"static permittivity": 25.6, "electronic permittivity": 10.6, "refractive index": 3.25, "birefringence": 0.749}, "details": {"static permittivity": "a mean over directions, with 34.1 along a and 8.75 along c of the calculated P3m1 cell", "electronic permittivity": "a mean over directions, with 12.1 along a and 7.47 along c of the calculated P3m1 cell", "refractive index": "a mean over directions, with 3.48 along a and 2.73 along c of the calculated P3m1 cell"}}, {"method": "r²SCAN+rVV10 with independent particles and r²SCAN+rVV10's gap", "program": "our DFT code", "structure_from": "r²SCAN+rVV10", "calculation": "an absorption spectrum", "qualified_as": {"electronic permittivity": "a mean over directions", "refractive index": "at long wavelengths; a mean over directions", "birefringence": "at long wavelengths; in size"}, "values": {"electronic permittivity": 11.9, "refractive index": 3.45, "birefringence": 0.239}, "vCPU_hours": 0.21, "longest_run": "Our DFT code, r²SCAN+rVV10 single point with independent-particle optics (3 atoms, 196 k-points, 21 empty bands): 2.7 min on 4 vCPUs (Intel Xeon)"}], "hybrid functionals": [{"method": "B3LYP", "program": "our DFT code", "structure_from": "B3LYP", "calculation": "the dielectric response", "qualified_as": {"refractive index": "of the electrons alone, at long wavelengths", "birefringence": "of the electrons alone, at long wavelengths; in size"}, "caution": "Some of these results are doubtful; see the notes after them.", "values": {"static permittivity": 21.5, "electronic permittivity": 5.67, "refractive index": 2.38, "birefringence": 1.22}, "details": {"static permittivity": "a mean over directions, with 31.1 along a and 2.31 along c of the calculated P3m1 cell", "electronic permittivity": "a mean over directions, with 7.39 along a and 2.23 along c of the calculated P3m1 cell", "refractive index": "a mean over directions, with 2.72 along a and 1.49 along c of the calculated P3m1 cell"}, "vCPU_hours": 2.8, "longest_run": "Our DFT code, B3LYP DFPT Γ-point phonons with their ground state (3 atoms, 72 k-points): 3.7 min on 32 vCPUs (Intel Xeon)"}, {"method": "HSE06", "program": "our DFT code", "structure_from": "HSE06", "calculation": "the dielectric response", "qualified_as": {"refractive index": "of the electrons alone, at long wavelengths", "birefringence": "of the electrons alone, at long wavelengths; in size"}, "values": {"static permittivity": 24.3, "electronic permittivity": 8.79, "refractive index": 2.96, "birefringence": 0.985}, "details": {"static permittivity": "a mean over directions, with 33.5 along a and 5.78 along c of the calculated P3m1 cell", "electronic permittivity": "a mean over directions, with 10.6 along a and 5.16 along c of the calculated P3m1 cell", "refractive index": "a mean over directions, with 3.26 along a and 2.27 along c of the calculated P3m1 cell"}, "vCPU_hours": 2.4, "longest_run": "Our DFT code, HSE06 DFPT permittivity and Born charges with their ground state (3 atoms, 48 k-points, 4×4×4 k-mesh for the field's response in a reduced basis, 18-point k-mesh for the exact exchange in that response): 2.3 min on 32 vCPUs (Intel Xeon)"}, {"method": "HSE06", "program": "our DFT code", "structure_from": "r²SCAN+rVV10", "calculation": "the electrons' response", "qualified_as": {"electronic permittivity": "on the structure from r²SCAN+rVV10", "refractive index": "on the structure from r²SCAN+rVV10, of the electrons alone, at long wavelengths", "birefringence": "on the structure from r²SCAN+rVV10, of the electrons alone, at long wavelengths; in size"}, "values": {"electronic permittivity": 10.2, "refractive index": 3.2, "birefringence": 0.776}, "details": {"electronic permittivity": "a mean over directions, with 11.8 along a and 7.08 along c of the calculated P3m1 cell", "refractive index": "a mean over directions, with 3.44 along a and 2.66 along c of the calculated P3m1 cell"}, "vCPU_hours": 4.5, "longest_run": "Our DFT code, HSE06 DFPT permittivity and Born charges with their ground state (3 atoms, 48 k-points, 600-point k-mesh for the field's response in a reduced basis, 18-point k-mesh for the exact exchange in that response): 8.2 min on 32 vCPUs (Intel Xeon)"}, {"method": "HSE06+D3", "program": "our DFT code", "structure_from": "HSE06+D3", "calculation": "the dielectric response", "qualified_as": {"refractive index": "of the electrons alone, at long wavelengths", "birefringence": "of the electrons alone, at long wavelengths; in size"}, "values": {"static permittivity": 27.4, "electronic permittivity": 11.8, "refractive index": 3.44, "birefringence": 0.618}, "details": {"static permittivity": "a mean over directions, with 35.5 along a and 11.2 along c of the calculated P3m1 cell", "electronic permittivity": "a mean over directions, with 13.2 along a and 9.09 along c of the calculated P3m1 cell", "refractive index": "a mean over directions, with 3.63 along a and 3.01 along c of the calculated P3m1 cell"}, "vCPU_hours": 4.5, "longest_run": "Our DFT code, HSE06+D3 DFPT Γ-point phonons with their ground state (3 atoms, 243 k-points): 5.4 min on 32 vCPUs (Intel Xeon)"}, {"method": "HSEsol", "program": "our DFT code", "structure_from": "HSEsol", "calculation": "the dielectric response", "qualified_as": {"refractive index": "of the electrons alone, at long wavelengths", "birefringence": "of the electrons alone, at long wavelengths; in size"}, "values": {"static permittivity": 26.3, "electronic permittivity": 10.6, "refractive index": 3.25, "birefringence": 0.791}, "details": {"static permittivity": "a mean over directions, with 35.2 along a and 8.56 along c of the calculated P3m1 cell", "electronic permittivity": "a mean over directions, with 12.2 along a and 7.29 along c of the calculated P3m1 cell", "refractive index": "a mean over directions, with 3.49 along a and 2.7 along c of the calculated P3m1 cell"}, "vCPU_hours": 2.8, "longest_run": "Our DFT code, HSEsol DFPT Γ-point phonons with their ground state (3 atoms, 196 k-points): 2.7 min on 32 vCPUs (Intel Xeon)"}, {"method": "PBE0", "program": "our DFT code", "structure_from": "PBE0", "calculation": "the dielectric response", "qualified_as": {"refractive index": "of the electrons alone, at long wavelengths", "birefringence": "of the electrons alone, at long wavelengths; in size"}, "caution": "Some of these results are doubtful; see the notes after them.", "values": {"static permittivity": 25.2, "electronic permittivity": 8.68, "refractive index": 2.95, "birefringence": 0.972}, "details": {"static permittivity": "a mean over directions, with 34.9 along a and 5.75 along c of the calculated P3m1 cell", "electronic permittivity": "a mean over directions, with 10.5 along a and 5.12 along c of the calculated P3m1 cell", "refractive index": "a mean over directions, with 3.23 along a and 2.26 along c of the calculated P3m1 cell"}, "vCPU_hours": 3.7, "longest_run": "Our DFT code, r²SCAN DFPT permittivity and Born charges with their ground state (3 atoms, 144 k-points, 600-point k-mesh for the field's response in a reduced basis): 4.9 min on 4 vCPUs (Intel Xeon)"}, {"method": "r²SCAN+rVV10 with independent particles and HSE06's gap", "program": "our DFT code", "structure_from": "r²SCAN+rVV10", "calculation": "an absorption spectrum", "qualified_as": {"electronic permittivity": "a mean over directions", "refractive index": "at long wavelengths; a mean over directions", "birefringence": "at long wavelengths; in size"}, "values": {"electronic permittivity": 11.3, "refractive index": 3.36, "birefringence": 0.22}, "vCPU_hours": 0.29, "longest_run": "Our DFT code, r²SCAN+rVV10 single point with independent-particle optics (3 atoms, 196 k-points, 21 empty bands): 2.8 min on 4 vCPUs (Intel Xeon)"}, {"method": "r²SCAN0", "program": "our DFT code", "structure_from": "r²SCAN0", "calculation": "the dielectric response", "qualified_as": {"refractive index": "of the electrons alone, at long wavelengths", "birefringence": "of the electrons alone, at long wavelengths; in size"}, "caution": "Some of these results are doubtful; see the notes after them.", "values": {"static permittivity": 27.6, "electronic permittivity": 8.81, "refractive index": 2.97, "birefringence": 0.885}, "details": {"static permittivity": "a mean over directions, with 38.3 along a and 6.38 along c of the calculated P3m1 cell", "electronic permittivity": "a mean over directions, with 10.5 along a and 5.51 along c of the calculated P3m1 cell", "refractive index": "a mean over directions, with 3.23 along a and 2.35 along c of the calculated P3m1 cell"}, "vCPU_hours": 3.4, "longest_run": "Our DFT code, r²SCAN DFPT permittivity and Born charges with their ground state (3 atoms, 144 k-points, 144-point k-mesh for the field's response in a reduced basis): 2.9 min on 4 vCPUs (Intel Xeon)"}, {"method": "r²SCANh", "program": "our DFT code", "structure_from": "r²SCANh", "calculation": "the dielectric response", "qualified_as": {"refractive index": "of the electrons alone, at long wavelengths", "birefringence": "of the electrons alone, at long wavelengths; in size"}, "caution": "Some of these results are doubtful; see the notes after them.", "values": {"static permittivity": 26.1, "electronic permittivity": 9.15, "refractive index": 3.03, "birefringence": 0.884}, "details": {"static permittivity": "a mean over directions, with 35.8 along a and 6.66 along c of the calculated P3m1 cell", "electronic permittivity": "a mean over directions, with 10.8 along a and 5.8 along c of the calculated P3m1 cell", "refractive index": "a mean over directions, with 3.29 along a and 2.41 along c of the calculated P3m1 cell"}, "vCPU_hours": 2.4, "longest_run": "Our DFT code, r²SCANh DFPT Γ-point phonons with their ground state (3 atoms, 144 k-points): 2.0 min on 32 vCPUs (Intel Xeon)"}], "GW and the Bethe–Salpeter equation": [{"method": "r²SCAN+rVV10 with independent particles and G₀W₀'s gap", "program": "our DFT code", "structure_from": "r²SCAN+rVV10", "calculation": "an absorption spectrum", "qualified_as": {"electronic permittivity": "a mean over directions", "refractive index": "at long wavelengths; a mean over directions", "birefringence": "at long wavelengths; in size"}, "notes": ["A shift to G₀W₀'s gap, with no excitons to draw the absorption back down, tends to make the index and its dispersion too low, most where the gap is wide."], "values": {"electronic permittivity": 10.8, "refractive index": 3.29, "birefringence": 0.208}, "vCPU_hours": 3.3, "longest_run": "Our DFT code, G₀W₀@r²SCAN quasiparticle energies with their ground state (3 atoms, 72 k-points, 286 bands, 100 eV screening cutoff): 8.0 min on 4 vCPUs (Intel Xeon)"}]}, "notes_on_the_results": {"notes_on_several_methods": [{"methods": ["LDA", "BLYP", "PBE", "PBEsol in our DFT code, on the structure from PBEsol", "revPBE", "RPBE", "PBE+D3", "revPBE+D3", "r²SCAN in our DFT code, on the structure from r²SCAN", "r²SCAN+D3"], "note": "The k-mesh may be coarse for the vibrations. It wasn't refined further, since a small error in their forces would change the static permittivity by under 4%."}, {"methods": ["BLYP", "revPBE", "RPBE", "B3LYP"], "note": "Its relaxation moved far from the starting structure, so its bonding may differ from the real crystal's."}, {"methods": ["BLYP", "revPBE", "RPBE", "B3LYP"], "note": "Its layers, chains or molecules are all but unbound in this functional, so its volume probably depends on where the relaxation stopped."}, {"methods": ["B3LYP", "PBE0", "r²SCAN0", "r²SCANh"], "note": "The field's k-mesh was a little too coarse. So the response is corrected by two thirds of the change that r²SCAN shows from that mesh to a converged one, since HSE06's electronic permittivity changed by about that share in our tests."}]}}